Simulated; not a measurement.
{"molecule": "Fe(NO)", "what": "How nitrosyliron ionises, takes up an electron and breaks into ions, in the gas", "formula": "FeNO", "ligands": {"NO": "nitrosyl"}, "about": "Each species is calculated as one molecule in vacuum, in its lowest form found. Molecules are chosen to fill series, and some have never been made.", "series": ["The ions of M(NO), in the gas", "The ions of FeL (L neutral), in the gas", "The ions of Fe(CO)ₙ(NO), in the gas", "Ions by the loss of NO from M(NO), in the gas", "Ions by the loss of L from FeL (L neutral), in the gas", "Ions by the loss of NO from Fe(CO)ₙ(NO), in the gas"], "method": {"program": "PySCF 2.15.1, with density fitting. Our own code converges most of its orbitals, by direct minimisation, moves the atoms, and does some of its sums in a faster order.", "structures": "Relaxed in ωB97X-D3(BJ) and def2-TZVP (def2-SVP on C and H past 12 atoms), with core potentials beyond Kr, and with diffuse s and p functions for an anion. Differences of its forces gave the harmonic vibrations. Hirshfeld's charges and spins rest on spherical, spin-restricted Hartree–Fock atoms in their ground configurations, with fractional fillings.", "search": "A neutral's shapes, conformers and spins were searched with the learned potential OrbMol-v2, and then with DFT. Each ion was relaxed in its likely spins, first in def2-SVP, from the neutral's structure, from forms that the potential proposed and, with up to 8 atoms, from stretched and bent ones. It's the lowest form that any start reached, even if its bonds changed. Other isomers weren't searched for, and may lie lower.", "energies": "Differences of single points on those structures, with all electrons and scalar relativity (X2C), in x2c-TZVPPall with diffuse s, p and d functions (on H, x2c-TZVPall with a diffuse s). Each electronic state is the lowest found in ωB97X-D3(BJ), and the other methods start from it. Open shells are unrestricted, and so is a singlet where that was found to lower it. The main method is ωB97M-V, whose VV10 term is added after convergence, and B2GP-PLYP is a double hybrid. Each species has the spin that is lowest in ωB97M-V, unless all three other functionals put another lower. PBE0, and r²SCAN more so, tend to spread a hole or an extra electron too widely, which makes such ions too stable. An anion counts only if it holds its electron, in ωB97M-V and at its own structure, since the energy of one that doesn't depends on the basis.", "CCSD(T)": "On BHandHLYP's determinant of the same state, in x2c-QZVPPall with diffuse s to f functions (on H, x2c-TZVPPall with diffuse s and p). The empty orbitals are cut to the natural ones with fillings over about 10⁻⁴, and MP2 adds the rest. The valence is correlated, with the outer core of groups 1 to 12 and the filled d shell of groups 13 and 14. It isn't extrapolated to a complete basis.", "shared_terms": "Every method's value includes the same spin–orbit shift, from two-component X2C with Boettger's screening, in a split-valence basis, with 30% exact and 70% non-collinear Slater exchange, whose spin part is scaled where a transition metal's spin would otherwise change. In tests that scaling itself lowered a state by up to 0.14 eV (2% of an ionisation energy), and which states had it isn't recorded. The shift can also miss much of a degenerate level's lowering, which matters most in small radicals of heavy metals. Adiabatic values and thresholds are for 0 K, with the same unscaled zero-point energies. Vertical ones have none. An affinity is positive where the anion lies below the neutral.", "neutrals_whose_search_was_refined_in_PBE0-D3(BJ)_in_dft": ["NO"]}, "checks_against_measurements": ["On 24 measured vertical ionisation energies of transition metals' compounds (d⁰ and d¹⁰ halides and oxides, metallocenes and two carbonyls), ωB97M-V is off by a mean of 0.22 eV (2.3%), which passes the limit of 5% that was set beforehand, as do its trends. It had no case like this one, so this counts as unchecked.", "On 23 measured adiabatic ionisation energies of transition metals' compounds (small oxides, carbonyls, Cp compounds and three monofluorides), ωB97M-V is off by a mean of 0.22 eV (2.9%), which passes the limit of 5% that was set beforehand, as do its trends. It had no case like this one, so this counts as unchecked.", "On 36 measured adiabatic electron affinities of transition metals' compounds (mostly oxides and carbonyls, with only two halides), ωB97M-V is off by a mean of 0.20 eV (9.8%), which passes the limit of 12% that was set beforehand, as do its trends. It had no case like this one, so this counts as unchecked.", "On 14 measured vertical detachment energies (two thirds of them of metal halides' closed-shell anions), ωB97M-V is off by a mean of 0.13 eV (2.7%), but that is too few to judge. It gave no value for 1 more. Its mean signed error is -2.0%, and its largest is 0.22 eV. Its differences between related molecules are 17% off, and 5 of the 5 that are clearly not zero have the right sign. The other methods' mean errors are PBE0-D3(BJ) 11.1% on 14, r²SCAN-D4 15.0% on 14, B2GP-PLYP-D3(BJ) 5.4% on 14, CCSD(T) 1.2% on 14.", "On 16 measured thresholds of dissociative ionisation (of halomethanes, three hydrides and three carbonyls), ωB97M-V is off by a mean of 0.25 eV (2.1%), which passes the limit of 3% that was set beforehand, as do its trends. It had no case like this one, so this counts as unchecked.", "Vertical affinities and the other thresholds have no check of their own."], "check_of_the_search": "120 of these molecules, of up to 25 atoms, were drawn at random and calculated again from other starts, with twice the search. Of 63 main-group ones, 59 kept their ionisation energies and adiabatic affinity within 0.05 eV (about 0.5% of an ionisation energy), and in 1 a value changed by over 0.2 eV or only one search found the ion. Of 57 with a transition metal, 54 kept their ionisation energies and adiabatic affinity within 0.05 eV (about 0.5% of an ionisation energy), and in none a value changed by over 0.2 eV or only one search found the ion.", "check_in_a_second_code": "Psi4 1.11 repeated ωB97M-V's single points for 56 small molecules drawn at random, from its own first guess and with no search for the electronic state. Of 99 adiabatic ionisation energies and affinities, 88 agree within 0.02 eV (about 0.2% of an ionisation energy, or 1% of an affinity), and 9 differ by over 0.1 eV. In 8 of those Psi4's total energies are the higher, as they would be if it stopped in a higher state. The median difference is 0.3 meV. ", "doubts": ["Some of these results are doubtful; see the notes after them."], "ionisation": {"vertical_ionisation_energy": {"eV": {"ωB97M-V": 7.17, "PBE0-D3(BJ)": 7.37, "r²SCAN-D4": 7.34, "B2GP-PLYP-D3(BJ)": 7.38, "CCSD(T)": 7.21}, "agreement": "They agree on its sign, and span 0.21 eV (3% of ωB97M-V's).", "of_which_eV": {"spin–orbit": 0.0}}, "adiabatic_ionisation_energy": {"eV": {"ωB97M-V": 7.07, "PBE0-D3(BJ)": 7.24, "r²SCAN-D4": 7.17, "B2GP-PLYP-D3(BJ)": 7.27, "CCSD(T)": 7.04}, "agreement": "They agree on its sign, and span 0.23 eV (3% of ωB97M-V's).", "of_which_eV": {"zero-point": 0.02, "spin–orbit": 0.0}}, "the_ion's_relaxation_from_the_neutral's_structure_in_ωB97M-V_eV": -0.11, "the_orbital_that_is_emptied_in_ωB97M-V": {"percent_on": {"Fe 4s": 76, "N 2s": 6, "beyond the free atoms' filled and partly filled shells": 15}, "rms_radius_Å": 1.6, "without_that_electron_it_is_a": "triplet"}}, "attachment": {"vertical_electron_affinity": {"eV": {"ωB97M-V": 1.38, "PBE0-D3(BJ)": 1.19, "r²SCAN-D4": 1.26, "B2GP-PLYP-D3(BJ)": 1.24, "CCSD(T)": 1.4}, "agreement": "They agree on its sign, and span 0.21 eV (15% of ωB97M-V's).", "of_which_eV": {"spin–orbit": 0.0}}, "adiabatic_electron_affinity": {"eV": {"ωB97M-V": 1.44, "PBE0-D3(BJ)": 1.23, "r²SCAN-D4": 1.29, "B2GP-PLYP-D3(BJ)": 1.32, "CCSD(T)": 1.45}, "agreement": "They agree on its sign, and span 0.22 eV (15% of ωB97M-V's).", "of_which_eV": {"zero-point": 0.02, "spin–orbit": 0.0}}, "anion's_vertical_detachment_energy": {"eV": {"ωB97M-V": 1.45, "PBE0-D3(BJ)": 1.25, "r²SCAN-D4": 1.32, "B2GP-PLYP-D3(BJ)": 1.3, "CCSD(T)": 1.46}, "agreement": "They agree on its sign, and span 0.21 eV (14% of ωB97M-V's).", "of_which_eV": {"spin–orbit": 0.0}}, "the_ion's_relaxation_from_the_neutral's_structure_in_ωB97M-V_eV": -0.03, "the_extra_electron's_orbital_in_the_relaxed_anion_in_ωB97M-V": {"percent_on": {"Fe 4s": 71, "Fe 3d": 23, "beyond the free atoms' filled and partly filled shells": 5}, "rms_radius_Å": 1.9, "without_that_electron_it_is_a": "quartet"}}, "breaking": {"a_threshold_is": "The least energy that an electron has to bring, for two parts at rest in their lowest forms. An ion can appear later than that, since no barrier or rate of breaking is calculated, and attachment happens only at the molecule's resonances, which aren't calculated either. A negative threshold means that the step gives out energy. To break a bond into neutrals or an ion pair, an electron usually has to excite the molecule first, which can take several eV more than the energy given. Only the breaks that are listed were calculated, and another, such as one within a ligand or the loss of H2 or HX, may need less.", "breaks": [{"parts": [{"species": "Fe", "name": "iron atom", "spins": {"Fe": "quintet", "Fe⁺": "sextet", "Fe⁻": "quartet"}, "in_ωB97M-V_eV": {"adiabatic ionisation energy": 8.07, "adiabatic electron affinity": 0.11}}, {"species": "NO", "name": "nitric oxide", "spins": {"NO": "doublet", "NO⁺": "singlet", "NO⁻": "triplet"}, "in_ωB97M-V_eV": {"adiabatic ionisation energy": 9.35, "adiabatic electron affinity": 0.11}}], "thresholds": [{"bond dissociation energy at 0 K": "Fe(NO) → Fe + NO", "eV": {"ωB97M-V": 0.79, "PBE0-D3(BJ)": 1.36, "r²SCAN-D4": 1.93, "B2GP-PLYP-D3(BJ)": 0.63, "CCSD(T)": 0.84}, "agreement": "They agree on its sign, and span 1.30 eV (165% of ωB97M-V's).", "of_which_eV": {"zero-point": -0.04, "spin–orbit": -0.01}}, {"dissociative ionisation": "e⁻ + Fe(NO) → Fe⁺ + NO + 2 e⁻", "eV": {"ωB97M-V": 8.86, "PBE0-D3(BJ)": 9.02, "r²SCAN-D4": 9.67, "B2GP-PLYP-D3(BJ)": 8.43, "CCSD(T)": 8.72}, "agreement": "They agree on its sign, and span 1.24 eV (14% of ωB97M-V's).", "of_which_eV": {"zero-point": -0.04, "spin–orbit": -0.01}, "dissociation_energy_of_Fe(NO)⁺_into_these_in_ωB97M-V_eV": 1.79}, {"dissociative ionisation": "e⁻ + Fe(NO) → Fe + NO⁺ + 2 e⁻", "eV": {"ωB97M-V": 10.14, "PBE0-D3(BJ)": 10.93, "r²SCAN-D4": 11.52, "B2GP-PLYP-D3(BJ)": 9.97, "CCSD(T)": 10.05}, "agreement": "They agree on its sign, and span 1.55 eV (15% of ωB97M-V's).", "of_which_eV": {"zero-point": -0.01, "spin–orbit": 0.0}, "dissociation_energy_of_Fe(NO)⁺_into_these_in_ωB97M-V_eV": 3.07}, {"dissociative attachment": "e⁻ + Fe(NO) → Fe⁻ + NO", "eV": {"ωB97M-V": 0.68, "PBE0-D3(BJ)": 1.12, "r²SCAN-D4": 1.46, "B2GP-PLYP-D3(BJ)": 0.56, "CCSD(T)": 0.91}, "agreement": "They agree on its sign, and span 0.90 eV (132% of ωB97M-V's).", "of_which_eV": {"zero-point": -0.04, "spin–orbit": -0.01}, "dissociation_energy_of_Fe(NO)⁻_into_these_in_ωB97M-V_eV": 2.12}, {"dissociative attachment": "e⁻ + Fe(NO) → Fe + NO⁻", "eV": {"ωB97M-V": 0.69, "PBE0-D3(BJ)": 1.16, "r²SCAN-D4": 1.63, "B2GP-PLYP-D3(BJ)": 0.57, "CCSD(T)": 0.83}, "agreement": "They agree on its sign, and span 1.06 eV (154% of ωB97M-V's).", "of_which_eV": {"zero-point": -0.07, "spin–orbit": 0.0}, "dissociation_energy_of_Fe(NO)⁻_into_these_in_ωB97M-V_eV": 2.12}, {"ion pair": "e⁻ + Fe(NO) → Fe⁺ + NO⁻ + e⁻", "eV": {"ωB97M-V": 8.76, "PBE0-D3(BJ)": 8.82, "r²SCAN-D4": 9.37, "B2GP-PLYP-D3(BJ)": 8.36, "CCSD(T)": 8.71}, "agreement": "They agree on its sign, and span 1.01 eV (12% of ωB97M-V's).", "of_which_eV": {"zero-point": -0.07, "spin–orbit": 0.0}}]}], "notes": ["In ωB97M-V the lowest dissociative ionisation here is e⁻ + Fe(NO) → Fe⁺ + NO + 2 e⁻, at 8.86 eV. It's the lowest in the other methods too.", "In ωB97M-V the lowest dissociative attachment here is e⁻ + Fe(NO) → Fe⁻ + NO, at 0.68 eV. Another is lower in CCSD(T)."]}, "structures": [{"species": "Fe(NO)", "spin": "quartet", "⟨S²⟩_in_ωB97M-V": 5.19, "spins_relaxed": ["doublet", "quartet"], "electronic_energies_of_other_low_spins_over_this_one_eV": {"doublet": {"ωB97M-V": -0.1, "PBE0-D3(BJ)": 0.17, "r²SCAN-D4": 0.07, "B2GP-PLYP-D3(BJ)": 0.19, "note": "This is a mixture of spins (⟨S²⟩ is 2.65 in ωB97M-V), so the pure doublet's gap may differ much."}}, "starts_relaxed": {"by the learned potential": 18, "by DFT": 10}, "in_ωB97X-D3(BJ)": {"parts": [{"part": "Fe", "count": 1, "Hirshfeld_charge_e": 0.2, "Hirshfeld_spin": 4.33}, {"part": "NO", "count": 1, "distances_Å": {"Fe–N": 1.791}, "Hirshfeld_charge_e": -0.2, "Hirshfeld_spin": -1.33}], "zero_point_energy_eV": 0.164, "harmonic_wavenumbers_cm⁻¹": "146 150 487 1867", "atoms_Å": "Fe 0.000 0.000 0.000; N -1.020 -1.451 -0.248; O -1.688 -2.406 -0.416"}}, {"species": "Fe(NO)⁺", "spin": "triplet", "⟨S²⟩_in_ωB97M-V": 2.98, "spins_relaxed": ["singlet", "triplet", "quintet"], "electronic_energies_of_other_low_spins_over_this_one_eV": {"quintet": {"ωB97M-V": 0.53, "PBE0-D3(BJ)": 0.64, "r²SCAN-D4": 0.75, "B2GP-PLYP-D3(BJ)": 0.12}}, "starts_relaxed": {"by the learned potential": 32, "by DFT": 11}, "in_ωB97X-D3(BJ)": {"parts": [{"part": "Fe", "count": 1, "Hirshfeld_charge_e": 0.89, "Hirshfeld_spin": 3.03}, {"part": "NO", "count": 1, "distances_Å": {"Fe–N": 1.711}, "Hirshfeld_charge_e": 0.12, "Hirshfeld_spin": -1.03}], "zero_point_energy_eV": 0.183, "harmonic_wavenumbers_cm⁻¹": "258 259 505 1923", "atoms_Å": "Fe 0.000 0.000 0.000; N -0.950 -1.397 -0.269; O -1.584 -2.331 -0.450"}}, {"species": "Fe(NO)⁻", "spin": "triplet", "⟨S²⟩_in_ωB97M-V": 3.65, "spins_relaxed": ["singlet", "triplet", "quintet"], "starts_relaxed": {"by the learned potential": 42, "by DFT": 12}, "in_ωB97X-D3(BJ)": {"parts": [{"part": "Fe", "count": 1, "Hirshfeld_charge_e": -0.56, "Hirshfeld_spin": 3.54}, {"part": "NO", "count": 1, "distances_Å": {"Fe–N": 1.809}, "Hirshfeld_charge_e": -0.44, "Hirshfeld_spin": -1.54}], "zero_point_energy_eV": 0.145, "harmonic_wavenumbers_cm⁻¹": "108 111 391 1721", "atoms_Å": "Fe 0.000 0.000 0.000; N 0.237 0.798 1.606; O 0.395 1.333 2.677"}}], "notes_on_the_results": {"doubts": ["The methods disagree on the spin of Fe(NO): the doublet is lower in ωB97M-V, by up to 0.10 eV. The relaxed Fe(NO) is taken as the quartet in every method.", "In ωB97M-V, Fe(NO) is a mixture of spins (⟨S²⟩ is 5.19, against 3.75 for a pure quartet), and no energy is corrected for that.", "In ωB97M-V, Fe(NO)⁺ is a mixture of spins (⟨S²⟩ is 2.98, against 2.00 for a pure triplet), and no energy is corrected for that.", "In ωB97M-V, Fe(NO)⁻ is a mixture of spins (⟨S²⟩ is 3.65, against 2.00 for a pure triplet), and no energy is corrected for that.", "The methods disagree on the spin of Fe⁺: the quartet is lower in ωB97M-V, by up to 0.13 eV. The relaxed Fe⁺ is taken as the sextet in every method.", "In ωB97M-V, Fe(NO)⁺ at the neutral's structure is a mixture of spins (⟨S²⟩ is 3.04, against 2.00 for a pure triplet), and no energy is corrected for that.", "In ωB97M-V, Fe(NO)⁻ at the neutral's structure is a mixture of spins (⟨S²⟩ is 3.61, against 2.00 for a pure triplet), and no energy is corrected for that.", "In ωB97M-V, Fe(NO) at the anion's structure is a mixture of spins (⟨S²⟩ is 5.24, against 3.75 for a pure quartet), and no energy is corrected for that."]}, "run_times": ["search over shapes, conformers and spins, with the learned potential OrbMol-v2 (3 atoms): 14 s on 4 vCPUs (AMD EPYC).", "ωB97X-D3(BJ) relaxations of a neutral species, with its vibrations, and its single points in four functionals and with spin–orbit coupling, and its ions at that structure, its Hartree–Fock orbitals and its dipole in small fields, in PySCF, 3 runs (1 to 3 atoms): 32 to 462 s each on 4 vCPUs (AMD EPYC).", "CCSD(T) in a quadruple-zeta basis, in PySCF, 6 runs (3 atoms): 129 to 196 s each on 8 vCPUs (AMD EPYC).", "search over the ions' shapes, conformers and spins, with the learned potential OrbMol-v2 (3 atoms): 17 s on 4 vCPUs (AMD EPYC).", "ωB97X-D3(BJ) relaxations of a cation, with its vibrations, and its single points in four functionals and with spin–orbit coupling, in PySCF, 3 runs (1 to 3 atoms): 20 to 423 s each on 4 vCPUs (AMD EPYC).", "ωB97X-D3(BJ) relaxations of an anion, with its vibrations, and its single points in four functionals and with spin–orbit coupling, in PySCF, 3 runs (1 to 3 atoms): 55 to 410 s each on 4 vCPUs (AMD EPYC, Intel Xeon).", "CCSD(T) in a quadruple-zeta basis, in PySCF, 6 runs (1 to 2 atoms): 9 to 33 s each on 4 vCPUs (AMD EPYC)."]}